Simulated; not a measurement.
{"formula": "MoO3", "space_group": "Pnma", "property": "a first look at the phonon spectrum and its stability", "method": {"name": "harmonic phonons in a learned potential, starting from the crystal as relaxed in r²SCAN+rVV10", "program": "the learned potential PET-MAD", "settings": {"potential": "PET-MAD"}, "run_in": "PET-MAD", "by_quantity": ["standard entropy: PET-MAD, harmonic, on a structure that the potential relaxed and DFT didn't, at 298 K", "heat capacity: PET-MAD, harmonic, at constant volume, on a structure that the potential relaxed and DFT didn't, at 298 K", "highest phonon at Γ without LO–TO splitting: PET-MAD, harmonic, on a structure that the potential relaxed and DFT didn't"], "in_general": "The potential, and not DFT, relaxes the crystal. Force constants come from moving each atom in a supercell. A potential has no electric fields or spins, so the LO–TO splitting is missing. In PET-MAD, 14 of 217 non-magnetic crystals known at room temperature have imaginary modes, and nine in ten of the stable ones' entropies lie within 8% of measured ones (CRC Handbook; Robie and Hemingway, 1995). The potential gives the forces, and no DFT is run. Our own scripts relax the crystal, and find the force constants and frequencies at the calculated wavevectors. phonopy interpolates, and the scripts sum over its modes.", "caveats": ["The potential has no electric fields, so a polar insulator's LO–TO splitting is missing, and the top of its spectrum may be too low. PET-MAD learned no dispersion forces, so the low modes that move whole layers, chains or molecules are unsure."]}, "notes": ["Harmonic phonons in the learned potential PET-MAD, which learned r²SCAN, from moving each atom in a supercell at least 10 Å across. The potential itself relaxed the crystal, to 12.80 Å³ per atom, and every value here is for that structure, which DFT didn't relax. The potential has no electric fields, so a polar insulator's LO–TO splitting is missing, and the top of its spectrum may be too low. PET-MAD learned no dispersion forces, so the low modes that move whole layers, chains or molecules are unsure.", "Dispersion: every mode's frequency in cm⁻¹ along three lines from Γ, in the reciprocal axes of the conventional cell, up to the wave that doubles the primitive cell. A point with * is interpolated."], "caution": "Some of these results are doubtful; see the notes after them.", "values": {"has_no_imaginary_phonon_by_a_learned_potential": true, "lowest_optical_phonon_at_Γ_(negative_if_imaginary)_by_a_learned_potential_in_cm⁻¹": 45, "highest_phonon_at_Γ_without_the_LO_shift_by_a_learned_potential_in_cm⁻¹": 1016, "lowest_phonon_among_the_waves_that_double_the_cell_(negative_if_imaginary)_by_a_learned_potential_in_cm⁻¹": 30, "most_imaginary_phonon_(negative_or_0_if_there_is_none)_by_a_learned_potential_in_cm⁻¹": 0, "top_of_the_phonon_spectrum_by_a_learned_potential_in_cm⁻¹": 1016, "mean_phonon_frequency_by_a_learned_potential_in_cm⁻¹": 394, "ratio_of_the_lowest_phonon_gap's_upper_edge_to_its_lower_(1_if_there_is_no_gap)_by_a_learned_potential": 1.03, "zero-point_energy_by_a_learned_potential_in_meV_per_atom": 73.3, "vibrational_entropy_at_298_K_by_a_learned_potential_in_J/(K·mol_of_atoms)": 19.7, "harmonic_heat_capacity_at_298_K_by_a_learned_potential_in_J/(K·mol_of_atoms)": 18.3}, "structure": {"cell": {"a": 13.766, "b": 3.677, "c": 3.907}, "sites": [["Mo", "4c", 0.105, 0.25, 0.0779], ["O", "4c", 0.0889, 0.25, 0.5205], ["O", "4c", 0.2256, 0.25, 0.0345], ["O", "4c", 0.4338, 0.25, 0.4999]], "relaxed_in": "r²SCAN+rVV10", "starting_structure": "a measured one from the Crystallography Open Database"}, "notes_on_the_results": {"notes": ["Stability: no mode is imaginary at the wavevectors that were calculated. Between them the interpolation dips to 32i cm⁻¹ in a few modes, which is probably its own error.", "At Γ the optical modes are at 45, 52, 57, 77, 95, 103, 119, 138, 141, 185, 193, 213, 220, 225, 237, 241, 242, 258, 263, 270, 279, 322, 323, 326, 332, 339, 345, 351, 358, 425, 452, 452, 474, 497, 497, 608 (×2), 771, 773, 776, 779, 974, 1006, 1013 and 1016 cm⁻¹. No mode elsewhere is higher.", "On the zone's boundary, where a wave doubles the cell, the lowest mode at each point is 30 cm⁻¹ at q = (1/2, 0, 0), 81 cm⁻¹ at q = (0, 0, 1/2), 81 cm⁻¹ at q = (1/2, 0, 1/2), 84 cm⁻¹ at q = (0, 1/2, 1/2), 89 cm⁻¹ at q = (1/2, 1/2, 1/2), 109 cm⁻¹ at q = (0, 1/2, 0) and 110 cm⁻¹ at q = (1/2, 1/2, 0). The softest has 67% of its kinetic energy on Mo and 33% on O, and moves the atoms mostly along a. Here q is in the reciprocal axes of the conventional cell.", "Branches, with each element's share of their kinetic energy: 40 from 0 to 749 cm⁻¹ (72% O, 28% Mo); 4 from 771 to 946 cm⁻¹ (88% O, 12% Mo); 4 from 971 to 1016 cm⁻¹ (88% O, 12% Mo). The widest gap between them spans 25 cm⁻¹. The lowest gap runs from 749 to 771 cm⁻¹, and the frequency of its upper edge is 1.03 times that of its lower edge.", "The mean frequency is 394 cm⁻¹. By element it is 265 for Mo and 437 for O. At 298 K the root-mean-square displacement along one axis, averaged over all directions, is 0.089 Å for Mo and 0.115 Å for O. No displacement here counts as a value, and each may be far off, since they rest on the longest waves, which the interpolation makes too soft.", "The zero-point energy is 73.3 meV per atom, and the vibrational free energy, with it, is 45 meV per atom at 298 K, −41 at 600 K and −209 at 1000 K. At 298 K the entropy is 19.7 and the heat capacity at constant volume 18.3 J/(K·mol of atoms), which is 73% of 3R. These leave out anharmonicity, thermal expansion and any part of the electrons or spins.", "Along (ζ, 0, 0), ζ = 0: 0 (×3), 45, 52, 57, 77, 95, 103, 119, 138, 141, 185, 193, 213, 220, 225, 237, 241, 242, 258, 263, 270, 279, 322, 323, 326, 332, 339, 345, 351, 358, 425, 452, 452, 474, 497, 497, 608 (×2), 771, 773, 776, 779, 974, 1006, 1013, 1016; ζ = 1/4*: 16, 17, 18, 41, 46, 49, 82, 94, 106, 117, 138, 140, 186, 192, 214, 222, 222, 232, 245, 247, 257, 259, 273, 279, 322, 323, 327, 331, 341, 345, 353, 357, 434, 452 (×2), 468, 497, 497, 608 (×2), 771, 773, 777, 779, 982, 1006, 1011, 1012; ζ = 1/2: 30 (×2), 34 (×2), 34 (×2), 90 (×2), 112 (×2), 139 (×2), 189 (×2), 217 (×2), 227 (×2), 252 (×2), 253 (×2), 276 (×2), 322 (×2), 329 (×2), 344 (×2), 355 (×2), 452 (×2), 453 (×2), 497 (×2), 608 (×2), 772 (×2), 778 (×2), 998 (×2), 1008 (×2).", "Along (0, ζ, 0), ζ = 0: as above; ζ = 1/4*: 45, 84, 91, 101, 112, 127, 127, 129, 151, 168, 184, 190, 225, 229, 232, 238, 240, 249, 255, 267, 291, 296, 318, 321, 332, 334, 339, 346, 352, 353, 356, 359, 378, 390, 430, 438, 654, 684, 687, 716, 779, 779, 792, 795, 971, 994, 998, 1003; ζ = 1/2: 109 (×2), 112 (×2), 125 (×2), 125 (×2), 155 (×2), 158 (×2), 247 (×2), 248 (×2), 253 (×2), 254 (×2), 314 (×2), 314 (×2), 347 (×2), 348 (×2), 372 (×2), 374 (×2), 407 (×2), 409 (×2), 735 (×2), 738 (×2), 776 (×2), 776 (×2), 984 (×2), 986 (×2).", "Along (0, 0, ζ), ζ = 0: as above; ζ = 1/4*: 21i, 47, 54, 78, 86, 98, 102, 122, 126, 127, 134, 155, 181, 204, 204, 206, 213, 226, 241, 246, 273, 274, 282, 287, 318, 320, 325, 326, 360, 365, 373, 374, 430, 444, 450, 463, 477, 491, 601, 607, 848, 849, 856, 866, 982, 999, 1002, 1007; ζ = 1/2: 81 (×2), 97 (×2), 115 (×2), 131 (×2), 136 (×2), 144 (×2), 212 (×2), 232 (×2), 232 (×2), 243 (×2), 296 (×2), 306 (×2), 306 (×2), 326 (×2), 382 (×2), 388 (×2), 446 (×2), 451 (×2), 472 (×2), 597 (×2), 908 (×2), 916 (×2), 989 (×2), 1000 (×2)."], "on_the_method": {"caveats": ["Stability: no mode is imaginary at the wavevectors that were calculated. Between them the interpolation dips to 32i cm⁻¹ in a few modes, which is probably its own error."]}}, "run_times": {"this_calculation": ["The learned potential PET-MAD, relaxation, and finite-displacement phonons in a supercell (256 atoms, 96 displacements): 85 s on 4 vCPUs (AMD EPYC).", "phonopy, phonon spectrum and thermal properties from given force constants (16 atoms): 2 s on 4 vCPUs (AMD EPYC).", "phonopy, phonon dispersion from given force constants (16 atoms): 2 s on 4 vCPUs (AMD EPYC).", "Together these used 5.9 vCPU-minutes."]}}